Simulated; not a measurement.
{"formula": "Ag2MgP2S6", "space_group": "C2/c", "property": "effective masses", "method": {"name": "r²SCAN+rVV10 without spin–orbit coupling or phonons, as the bare bands' conductivity masses, averaged over each edge's carriers at 300 K", "program": "The DFT code and BoltzTraP2 26.3.1", "known_error": "In our tests against HSE06 with spin–orbit coupling, r²SCAN's mean masses were 8% off for the electrons of 12 semiconductors and 13% off for the holes of nine, which were mostly too light."}, "notes": ["The layers lie in the ab plane.", "A carrier's mass is the harmonic mean over directions.", "The distance to the next band is the least at one k-point, among the states within 0.1 eV of the edge.", "Coordinates of k are in the reciprocal axes of the conventional cell.", "The remaining notes are on the crystal's structure and ground state.", "r²SCAN+rVV10 puts Cu's and Ag's filled d levels too high, so such a compound's gap is typically 0.6 to 1.1 eV too narrow, and can close."], "caution": "Some of these results are doubtful; see the notes after them.", "values": {"electron_mass_mₑ": 0.38, "electron_masses_by_direction_mₑ": {"along b": 0.25, "along a": 0.26, "normal to the ab plane": 14}, "electron_mass_within_layers_mₑ": 0.25, "electron_density_of_states_mass_mₑ": 0.99, "effective_density_of_conduction_states_at_300_K_per_cm3": 2.5e+19, "conduction_bottom_at": "near k = (0, 0, 0.33)", "distance_to_the_next_conduction_band_eV": 0.0, "hole_mass_mₑ": 1.4, "hole_masses_by_direction_mₑ": {"at 4° from the normal to the bc plane": 0.84, "along b": 1.3, "at 4° from c": 4.8}, "hole_mass_within_layers_mₑ": 1.0, "hole_density_of_states_mass_mₑ": 2.3, "effective_density_of_valence_states_at_300_K_per_cm3": 9e+19, "valence_top_at": "near k = (0.62, 0, −0.41)", "distance_to_the_next_valence_band_eV": 0.0}, "structure": {"cell": {"a": 6.327, "b": 10.947, "c": 13.342, "beta": 98.81}, "sites": [["Ag", "8f", 0.0412, 0.0821, 0.3651], ["Mg", "4e", 0, 0.4176, 0.25], ["P", "8f", 0.0302, 0.2507, 0.835], ["S", "8f", 0.0648, 0.4168, 0.6198], ["S", "8f", 0.1483, 0.1125, 0.618], ["S", "8f", 0.1508, 0.2768, 0.1226]], "relaxed_in": "r²SCAN+rVV10", "starting_structure": "a calculated one from the Alexandria database"}, "ground_state": {"method": "r²SCAN+rVV10", "program": "dft", "energy_above_hull_meV_per_atom": 0, "magnetic_order": "none"}, "notes_on_the_results": {"notes": ["HSE06 puts the conduction bottom at Γ, so the electrons' masses may differ from these."]}, "run_times": {"this_property": ["r²SCAN+rVV10 single point with band energies, 7 runs (22 atoms, 32 k-points): from 7 s (bands at 2 k-points) to 44 s (bands at 285 k-points) on 16 vCPUs (AMD EPYC), summing to 3.1 min.", "BoltzTraP2, band interpolation and Boltzmann transport (22 atoms, 9 bands, 802 irreducible k-points): 30 s on 4 vCPUs (Intel Xeon).", "Together these used 51 vCPU-minutes."]}}